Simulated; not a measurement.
{"material": "amorphous Ta₇₁Hf₁₇Zr₁₂ oxide", "family": "amorphous high-κ oxides", "design": {"base": "Ta", "second": "Zr", "second_percent": 12, "third": "Hf", "third_percent": 17, "fourth": null, "fourth_percent": 0, "nitrogen": 0}, "nominal_atomic_percent": {"Hf": 5.07, "O": 70.19, "Ta": 21.16, "Zr": 3.58}, "method": "One cell of this glass, which learned potentials quenched from the melt and DFT then relaxed. One cell's values scatter about the glass's. Springs kept the hot anions from pairing. So fast a quench leaves more disorder than a real glass has, and the composition may really crystallise or unmix. VASP then calculated the cells in r²SCAN+rVV10 at one k-point, without spin. A cell counts as relaxed if no force is over 0.15 eV/Å. A learned potential proposes how the ions follow a strain or a field, and directions in which it slides are pinned. That can leave one cell's modulus a fifth too high. The moduli are Voigt's averages, an upper bound. Neighbours are counted within 1.32 times the cation's usual distance to its three nearest anions, and their means are over the cations. The mean bond length averages each kind of bond's median. The formation energy is from the elements' crystals and molecules, whose runs had their own cutoff and k-meshes, with no correction. The electrons' responses are plain r²SCAN's. The spectrum is of independent electrons on a finer mesh, with the empty bands raised by HSE06's shift. Tauc's line is fitted where α is 30,000 to 200,000 per cm, and no gap is given where it ends well below the cells' lowest transitions. The index is at 633 nm, from ε∞ in a finite field, with that spectrum's dispersion.", "check_against_measurements": {"summary": "Against measurements on dense films and bulk glasses of oxides and oxynitrides, this method's mean error, and its root-mean-square error in a change, were: density 1% low and 5% (45 cases); Young's modulus 18% low and 21% (29 cases); index 1% high and 3% (34 cases); dielectric constant κ 3% low and 37% (76 cases); Tauc gap 13% low and 23% (31 cases, and 1 with no value). Over amorphous materials of all sorts, they were 1% high and 2% for 50 bond lengths, and 1% high and 13% for 53 coordination numbers. No formation energy or thermal conductivity was compared.", "properties": {"density": {"bar": "met", "least_change_taken_as_resolved": "12%"}, "Young's modulus": {"bar": "missed, with an error in a change of 21% (23% among films), against a bar of 11% and 64% for predicting no change", "least_change_taken_as_resolved": "26%"}, "refractive index": {"bar": "missed, with an error in a change of 4.1% among films, against a bar of 3.5% and 19% for predicting no change", "least_change_taken_as_resolved": "7%"}, "dielectric constant κ": {"bar": "missed, with an error in a change of 37% (45% among films), against a bar of 15% and 90% for predicting no change", "least_change_taken_as_resolved": "57%"}, "Tauc gap": {"bar": "missed, with an error in a change of 23%, against a bar of 9% and 39% for predicting no change", "least_change_taken_as_resolved": "26%"}, "mean bond length": {"bar": "missed, with an error in a change of 2.7% among films, against a bar of 2% and 22% for predicting no change", "least_change_taken_as_resolved": "4%"}, "mean coordination number": {"bar": "missed, with an error in a change of 13% (15% among films), against a bar of 10% and 69% for predicting no change", "least_change_taken_as_resolved": "17%"}}}, "atoms_in_the_cell": {"Hf": 5, "O": 68, "Ta": 20, "Zr": 4}, "density_g_per_cm3": 7.496, "youngs_modulus_gpa": 112.876, "mean_coordination": 5.862, "mean_bond_length_angstrom": 2.017, "formation_energy_ev_per_atom": -3.22, "bulk_modulus_gpa": 93.413, "shear_modulus_gpa": 43.46, "failures": [], "structure_from_the_learned_potential": {"cubic_cell_side_angstrom": 10.988, "positions_angstrom": {"Hf": [[1.666, 9.619, 6.459], [3.226, 8.465, 9.122], [3.19, 2.644, 9.852], [1.611, 5.924, 8.161], [8.785, 2.346, 4.195]], "O": [[0.424, 3.603, 1.086], [10.549, 6.615, 0.53], [4.33, 6.877, 9.722], [5.26, 8.791, 4.162], [8.1, 10.434, 0.626], [3.653, 2.388, 7.707], [0.515, 1.383, 2.646], [7.724, 2.374, 9.071], [1.757, 7.444, 1.684], [5.923, 4.508, 7.665], [0.214, 3.015, 7.238], [2.014, 7.875, 7.529], [3.879, 5.835, 1.895], [2.156, 4.092, 3.121], [1.825, 0.673, 6.469], [10.394, 8.859, 9.933], [4.079, 0.857, 9.528], [5.197, 3.467, 10.323], [1.619, 10.191, 4.265], [7.823, 8.029, 5.227], [8.569, 4.88, 7.947], [4.393, 0.694, 5.527], [9.911, 0.705, 7.697], [0.201, 5.924, 3.269], [7.986, 10.697, 6.245], [2.928, 4.449, 8.649], [0.806, 10.233, 8.295], [0.326, 9.745, 1.415], [4.284, 3.563, 5.315], [6.921, 6.331, 9.15], [0.282, 4.879, 9.369], [6.178, 10.876, 8.396], [1.373, 1.911, 9.432], [7.375, 8.463, 10.148], [3.496, 9.855, 2.114], [5.522, 0.449, 3.231], [8.407, 10.668, 9.052], [3.196, 1.641, 3.297], [0.201, 5.645, 6.797], [10.208, 8.956, 3.735], [6.235, 5.482, 0.429], [9.669, 0.377, 4.229], [8.716, 5.638, 5.559], [5.187, 3.26, 2.481], [10.51, 9.36, 6.307], [5.705, 7.426, 6.815], [6.095, 1.804, 6.975], [8.305, 6.704, 2.94], [3.569, 9.991, 7.746], [8.702, 4.342, 10.765], [3.507, 5.898, 6.652], [6.135, 7.892, 1.533], [2.87, 6.704, 4.342], [4.996, 9.217, 10.233], [2.993, 3.782, 0.597], [5.792, 0.248, 0.597], [10.206, 3.774, 4.815], [2.677, 1.402, 0.652], [3.349, 8.923, 5.505], [8.838, 8.104, 7.777], [8.127, 1.505, 2.422], [6.805, 2.486, 4.477], [1.671, 7.143, 9.843], [2.301, 9.438, 10.587], [8.651, 2.523, 6.352], [7.646, 9.625, 3.306], [8.739, 3.989, 2.881], [5.715, 6.399, 4.237]], "Ta": [[6.75, 7.755, 3.3], [5.964, 7.233, 10.577], [1.907, 2.515, 2.084], [4.752, 4.381, 1.095], [0.723, 8.182, 0.254], [7.802, 1.231, 7.587], [7.108, 0.071, 2.123], [8.935, 9.554, 5.091], [4.234, 4.199, 7.105], [10.468, 4.803, 0.017], [5.001, 2.205, 4.188], [9.459, 5.424, 3.753], [9.876, 9.634, 8.33], [6.837, 10.224, 10.166], [9.885, 4.272, 6.698], [4.584, 0.672, 7.559], [4.471, 7.327, 5.402], [0.714, 1.297, 7.824], [0.165, 10.488, 3.126], [2.148, 5.996, 2.859]], "Zr": [[3.81, 10.317, 3.979], [7.628, 6.711, 7.123], [3.736, 10.694, 0.394], [7.075, 4.253, 9.541]]}}, "structure_relaxed_by_dft": {"cubic_cell_side_angstrom": 10.973, "positions_angstrom": {"Hf": [[1.664, 9.615, 6.459], [3.225, 8.43, 9.106], [3.179, 2.659, 9.839], [1.603, 5.91, 8.133], [8.788, 2.342, 4.169]], "O": [[0.442, 3.603, 1.104], [10.527, 6.611, 0.532], [4.328, 6.845, 9.715], [5.247, 8.784, 4.159], [8.089, 10.397, 0.63], [3.644, 2.396, 7.699], [0.501, 1.391, 2.686], [7.699, 2.364, 9.069], [1.769, 7.427, 1.665], [5.928, 4.538, 7.631], [0.238, 3.014, 7.204], [2.003, 7.86, 7.513], [3.893, 5.839, 1.886], [2.178, 4.079, 3.125], [1.863, 0.68, 6.479], [10.374, 8.842, 9.912], [4.063, 0.86, 9.509], [5.181, 3.472, 10.293], [1.609, 10.183, 4.272], [7.79, 8.004, 5.218], [8.552, 4.866, 7.934], [4.399, 0.7, 5.516], [9.897, 0.715, 7.701], [0.213, 5.908, 3.252], [7.973, 10.676, 6.254], [2.922, 4.442, 8.641], [0.809, 10.227, 8.287], [0.334, 9.731, 1.412], [4.293, 3.57, 5.299], [6.919, 6.329, 9.132], [0.283, 4.87, 9.361], [6.163, 10.856, 8.372], [1.355, 1.936, 9.439], [7.37, 8.453, 10.132], [3.502, 9.833, 2.106], [5.529, 0.446, 3.234], [8.387, 10.668, 9.045], [3.2, 1.609, 3.304], [0.192, 5.645, 6.777], [10.2, 8.923, 3.749], [6.255, 5.465, 0.427], [9.632, 0.358, 4.229], [8.702, 5.619, 5.544], [5.195, 3.25, 2.483], [10.496, 9.363, 6.307], [5.675, 7.438, 6.832], [6.072, 1.813, 6.963], [8.291, 6.702, 2.926], [3.563, 9.958, 7.748], [8.692, 4.329, 10.746], [3.488, 5.897, 6.649], [6.116, 7.877, 1.535], [2.865, 6.704, 4.341], [4.986, 9.208, 10.217], [2.999, 3.768, 0.61], [5.783, 0.259, 0.598], [10.202, 3.764, 4.792], [2.663, 1.395, 0.659], [3.343, 8.933, 5.506], [8.805, 8.106, 7.748], [8.148, 1.504, 2.386], [6.819, 2.475, 4.458], [1.667, 7.124, 9.825], [2.294, 9.414, 10.568], [8.645, 2.513, 6.338], [7.639, 9.609, 3.316], [8.737, 3.981, 2.845], [5.705, 6.391, 4.257]], "Ta": [[6.736, 7.746, 3.31], [5.962, 7.222, 10.571], [1.897, 2.507, 2.092], [4.76, 4.376, 1.092], [0.727, 8.175, 0.243], [7.782, 1.227, 7.58], [7.109, 0.073, 2.119], [8.912, 9.527, 5.092], [4.233, 4.198, 7.094], [10.454, 4.795, 0.026], [5.001, 2.204, 4.177], [9.447, 5.419, 3.733], [9.854, 9.633, 8.313], [6.815, 10.212, 10.15], [9.867, 4.255, 6.675], [4.562, 0.669, 7.546], [4.446, 7.332, 5.408], [0.723, 1.304, 7.825], [0.153, 10.464, 3.128], [2.159, 5.988, 2.85]], "Zr": [[3.797, 10.318, 3.969], [7.595, 6.693, 7.11], [3.725, 10.681, 0.385], [7.072, 4.254, 9.526]]}}, "run_times": ["melt and quench on the learned potential PET-MAD-S 1.6 (with VASP's single points, to correct its pressure), 6 runs (97 to 104 atoms): 3,038 to 7,192 s each on 4 vCPUs (AMD EPYC, Intel Xeon).", "r²SCAN+rVV10 relaxation in VASP, 6 runs (97 to 104 atoms): 301 to 850 s each on 16 vCPUs (AMD EPYC, Intel Xeon).", "r²SCAN response to a field in VASP, 4 runs (97 to 104 atoms): 1,135 to 2,015 s each on 16 vCPUs (AMD EPYC, Intel Xeon).", "r²SCAN+rVV10 force constants in VASP, 4 runs (97 to 104 atoms): 479 to 1,163 s each on 16 vCPUs (AMD EPYC, Intel Xeon).", "r²SCAN+rVV10 elastic constants in VASP, 6 runs (97 to 104 atoms): 970 to 2,583 s each on 16 vCPUs (AMD EPYC, Intel Xeon).", "HSE06 levels in VASP, 4 runs (97 to 104 atoms): 310 to 624 s each on 16 vCPUs (AMD EPYC).", "r²SCAN optical spectrum in VASP, 4 runs (97 to 104 atoms): 730 to 1,381 s each on 16 vCPUs (AMD EPYC)."]}